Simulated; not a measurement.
{"formula": "Cd2ZnS3", "space_group": "Imm2", "property": "spin–orbit splittings at the band edges", "method": {"name": "r²SCAN with spin–orbit coupling", "program": "dft", "known_error": "In our tests on 11 semiconductors with no atom heavier than tellurium, r²SCAN's split-off energies were typically 5% under the measured ones (in Carrier and Wei, arXiv:cond-mat/0403409), while its gaps are usually too narrow, and its spin splittings have had only one test against measurement (Sakano et al., arXiv:1205.3005)."}, "notes": ["The bands, and so the gap, were made self-consistent with spin–orbit coupling, with no atom moved.", "The remaining notes are on the crystal's structure and ground state.", "The gap in r²SCAN is typically 20 to 30% too narrow, by our tests."], "values": {"r²SCAN_gap_without_the_coupling_eV": 1.77, "r²SCAN_gap_with_the_coupling_eV": 1.76, "valence_top_at": "Γ", "conduction_bottom_at": "Γ", "valence_spin_splitting_meV": 0, "valence_spin_splitting_coefficient_α_eV_Å": "under 0.05", "conduction_spin_splitting_meV": 0, "conduction_spin_splitting_coefficient_α_eV_Å": "under 0.05"}, "structure": {"cell": {"a": 4.013, "b": 12.117, "c": 5.743}, "sites": [["Cd", "4d", 0, 0.3367, 0], ["Zn", "2a", 0, 0, 0.0012], ["S", "2b", 0, 0.5, 0.7219], ["S", "4d", 0, 0.1578, 0.769]], "relaxed_in": "r²SCAN", "starting_structure": "a calculated one from the Alexandria database"}, "ground_state": {"method": "r²SCAN", "program": "dft", "energy_above_hull_meV_per_atom": 12, "magnetic_order": "none"}, "notes_on_the_results": {"notes": ["Without the coupling, the valence edge at Γ has three levels within 76 meV. With it, the second pair of levels there lies 44 meV lower than the first, and the third 93 meV lower. The closest fit to one threefold level has a split-off energy of 47 meV. That doesn't count as a value, since unrelated levels can fit so small an energy by chance.", "Without the coupling, the conduction edge isn't a threefold level that lies clear of the other bands, so it gets no split-off energy.", "Spins at the valence edge: the band's two branches lie within 1 meV of each other. Near Γ they have no splitting that is linear in k, or one with a coefficient under 0.05 eV Å.", "Spins at the conduction edge: the band's two branches lie within 1 meV of each other. Near Γ they have no splitting that is linear in k, or one with a coefficient under 0.05 eV Å."]}, "run_times": {"this_property": ["r²SCAN+SOC single point with band energies (6 atoms, 64 k-points, with a search for the band edges): 37 s on 16 vCPUs (AMD EPYC)."]}}